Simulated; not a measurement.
{"material": "amorphous GeO₂", "defect": "interstitial C", "method": "These results are calculated by density functional theory, in the hybrid HSE06 unless a key names another functional. The film is modelled by 6 periodic cells, with no surface, which were chosen from 11 for a low energy and a wide gap. First the learned potential PET-MAD-S 1.6 quenched them from the melt at about 60 K/ps, with springs to keep hot anions from pairing. r²SCAN then aged each by keeping whichever of over 100 local disturbances lowered it, and r²SCAN+rVV10 relaxed it to zero stress. Plain r²SCAN then relaxed its atoms once more. Each site is a random hollow of a cell. The film only relaxes about the defect, and isn't melted or annealed with it, so an impurity that was there during growth may be bonded otherwise. The search can move the defect by a bond or more, and to another place at each charge. Our plane-wave PAW DFT code relaxed each charge at fixed volume and spin, first in r²SCAN (500 eV) from distorted starts and from the neighbouring charges' structures, and then in HSE06 (450 eV) from the best of those, at the k-point (¼, ¼, ¼), with Γ too for the band edges. Spin–orbit coupling and zero-point motion are left out. Charged cells have Kumagai and Oba's correction, and vertical levels that of Gake et al., both in our own code, with the film's dielectric constants from perturbation theory in r²SCAN, at Γ in one to three of its cells.", "known_error": "In our tests, mostly on vacancies, H and main-group guests in oxides and nitrides, a site's thermodynamic level in HSE06 moved by 0.05 eV in VASP at the same structures (root mean square), by 0.2 in a cell four times as large, and by 0.2 with 60% more starts, which moved a mean of six sites by 0.1. Most hardly moved, and a few by 1 eV or more. Those starts moved HSE06's vertical levels by 0.4 eV, and formation energies in both HSE06 and r²SCAN by 0.2, apart from two sites in Si₃N₄. Where we compared them, HSE06's gaps of such cells lay from about 1.5 eV under measured ones (SiO₂ and AlN) to about 1 over (Nb₂O₅), so whether a level near an edge is in a real film's gap isn't settled.", "check_against_measurements": "In HSE06, eleven vertical levels in amorphous oxides were 0.9 eV from measured absorption, photoemission and detrapping energies (root mean square), which misses our bar of 0.6, though an absorption also has the attraction that these leave out. The error in a change was 1.2 eV, against 2.1 for predicting none. HSE06's thermodynamic levels in two silicate glasses failed against redox potentials in melts: under 80% of pairs were in order, and changes were worse than predicting none. A melt compensates each charge and these cells don't, and the errors follow the defect's charge, by about 1 eV for each unit.", "definitions": "A level is the Fermi level at which two relaxed charges are equal in energy, whatever barrier lies between them. A vertical level keeps the atoms of its first charge, and has no attraction between electron and hole. Each method's edges are its own highest filled and lowest empty levels of the same cell with nothing added. They can be tail states, and they and the film's own traps can lie on the miscoordinated atoms that a fast quench leaves. U is the level at which a charge gains an electron less that at which it loses one. It is given only at sites where every carrier is on or beside the defect, and the spin on the C changes in both steps with no bond between anions made or broken, so its mean needn't be the difference of the mean levels. A carrier counts as spread if under about half of it lies in a sphere of 15 atoms' volume. So small a cell can't hold a shallow, hydrogen-like state. A state with no unpaired electron is spin-restricted. Each method has its own state of each charge, which is the lowest that it found, except that one with a spread carrier has to be 0.7 eV lower to count, and one with a carrier trapped elsewhere 0.5 eV. Charges that weren't tried can be lower, as the film itself can trap further carriers. A bond is any contact within 0.45 Å of the covalent radii's sum that no third atom bridges at over 80°. Formation energies have the Fermi level at the method's own valence edge, and exchange atoms with graphite. They leave out what the glass itself gained, where undoing the defect shows a gain. If the C held all the change, its formal valence would be the charge. An atom's spin or share is that in its Voronoi cell.", "charges_tried": ["+2", "+1", "0", "−1", "−2"], "charges_left_out_as_too_large_for_the_cell": ["+4", "+3", "−3", "−4"], "site": "6 of 6", "place_angstrom": [5.52, 6.96, 7.54], "the_host_cells_atoms_by_number_of_bonds_in_r2scan": {"Ge": {"4": 36}, "O": {"2": 72}}, "structure_before_relaxing_made_from_the_r2scan_host": {"lattice_angstrom": [[12.216, -0.336, -0.375], [-0.352, 12.298, 0.174], [-0.378, 0.186, 11.481]], "positions_angstrom": {"Ge1": [4.86, 0.44, 0.19], "Ge2": [6.83, 8.52, 10.1], "Ge3": [-0.54, 3.35, 10.43], "Ge4": [0.73, 9.36, 10.86], "Ge5": [4.32, 2.21, 8.97], "Ge6": [9.07, 8.0, 1.31], "Ge7": [1.39, 0.42, 5.83], "Ge8": [5.92, 10.61, 8.27], "Ge9": [1.84, 3.31, 5.37], "Ge10": [2.24, 6.26, 4.77], "Ge11": [1.4, 2.48, 8.1], "Ge12": [11.34, 9.26, 7.46], "Ge13": [0.03, 0.58, 3.05], "Ge14": [2.13, 7.08, 8.0], "Ge15": [7.05, 9.04, 5.98], "Ge16": [1.27, 8.75, 3.51], "Ge17": [6.58, 1.39, 7.22], "Ge18": [6.08, 2.75, 1.65], "Ge19": [10.29, 5.98, 3.48], "Ge20": [3.29, 4.46, 1.14], "Ge21": [4.14, 5.23, 9.86], "Ge22": [1.81, 9.72, 6.42], "Ge23": [4.03, 10.02, 10.54], "Ge24": [-0.35, 6.58, 10.3], "Ge25": [3.63, 7.49, 2.4], "Ge26": [1.88, 1.79, 1.03], "Ge27": [6.91, 4.95, 11.27], "Ge28": [7.38, 5.02, 2.96], "Ge29": [11.21, 3.07, 3.67], "Ge30": [9.01, 1.97, 5.55], "Ge31": [6.43, 7.96, 3.19], "Ge32": [9.42, 6.96, 6.29], "Ge33": [11.46, 10.01, 1.29], "Ge34": [9.22, 1.82, 8.48], "Ge35": [9.28, 11.52, 6.87], "Ge36": [8.71, 6.24, 9.04], "O37": [11.63, 1.87, 2.5], "O38": [2.03, 3.4, 1.7], "O39": [2.29, 3.55, 7.04], "O40": [2.88, 4.55, 10.86], "O41": [0.54, 10.41, 0.48], "O42": [0.18, 3.42, 8.85], "O43": [-0.02, 9.72, 9.33], "O44": [9.75, 2.62, 7.01], "O45": [10.88, 11.55, 1.84], "O46": [1.59, 0.6, 2.27], "O47": [3.52, 6.52, 8.88], "O48": [2.37, 8.69, 2.14], "O49": [0.56, 1.89, -0.12], "O50": [5.15, 1.23, 10.16], "O51": [9.58, 0.33, 5.34], "O52": [1.99, 6.26, 6.47], "O53": [7.41, 7.42, 8.84], "O54": [8.11, 7.6, -0.08], "O55": [2.33, 1.67, 4.97], "O56": [-0.35, 4.98, 11.04], "O57": [7.47, 2.04, 8.59], "O58": [10.27, 6.95, 2.03], "O59": [6.99, 3.31, 3.04], "O60": [6.51, 3.29, 11.62], "O61": [4.78, 3.91, 1.82], "O62": [9.41, 0.08, 8.22], "O63": [2.63, 1.84, 9.15], "O64": [5.15, 8.23, 2.01], "O65": [6.4, 11.95, 7.29], "O66": [4.89, 1.72, 7.39], "O67": [8.73, 5.37, 3.98], "O68": [9.08, 5.65, 7.42], "O69": [2.01, 11.43, 6.69], "O70": [8.31, 10.18, 6.35], "O71": [6.22, 6.23, 3.46], "O72": [10.04, 9.28, 0.63], "O73": [10.02, 8.15, 7.45], "O74": [4.78, 3.89, 8.95], "O75": [5.81, 9.23, 7.19], "O76": [5.75, 1.04, 1.59], "O77": [2.24, 9.49, 4.76], "O78": [9.56, 2.81, 4.15], "O79": [-0.15, 12.2, 4.83], "O80": [3.34, 1.26, 0.28], "O81": [10.88, 10.87, 7.05], "O82": [10.2, 6.75, 9.81], "O83": [3.65, 7.04, 4.11], "O84": [11.3, 4.65, 2.97], "O85": [0.3, 7.75, 11.42], "O86": [0.6, 6.76, 8.8], "O87": [2.43, 4.57, 4.33], "O88": [7.99, 8.47, 2.6], "O89": [8.1, 4.91, 10.01], "O90": [4.17, 11.19, 11.86], "O91": [10.01, 2.49, 9.87], "O92": [5.13, 8.65, 10.6], "O93": [2.62, 8.74, 7.64], "O94": [0.89, 7.09, 3.99], "O95": [7.26, 2.0, 5.72], "O96": [0.08, 3.34, 5.4], "O97": [2.45, 9.33, 10.61], "O98": [4.36, 10.87, 9.03], "O99": [10.63, 6.73, 5.05], "O100": [-0.19, 9.58, 3.14], "O101": [7.88, 5.41, 1.32], "O102": [7.87, 7.52, 5.71], "O103": [6.14, 9.1, 4.48], "O104": [7.12, 10.16, 9.5], "O105": [0.17, 9.12, 6.52], "O106": [5.48, 5.87, 10.8], "O107": [0.64, 1.18, 7.22], "O108": [3.06, 6.14, 1.46], "C109": [5.52, 6.96, 7.54]}}, "gap_in_hse06_ev": 5.16, "gap_in_r2scan_ev": 3.88, "levels": [{"charges": "+2/+1", "above_valence_edge_in_hse06_ev": 3.75, "below_conduction_edge_in_hse06_ev": 1.41, "above_valence_edge_in_r2scan_ev": 2.63}, {"charges": "+1/0", "above_valence_edge_in_hse06_ev": 2.13, "below_conduction_edge_in_hse06_ev": 3.03, "above_valence_edge_in_r2scan_ev": 1.33}, {"charges": "0/−1", "above_valence_edge_in_hse06_ev": 4.91, "below_conduction_edge_in_hse06_ev": 0.24, "above_valence_edge_in_r2scan_ev": 3.94}, {"charges": "−1/−2", "above_valence_edge_in_hse06_ev": 4.8, "below_conduction_edge_in_hse06_ev": 0.35, "above_valence_edge_in_r2scan_ev": 3.84}, {"charges": "+2/0", "above_valence_edge_in_hse06_ev": 2.94, "below_conduction_edge_in_hse06_ev": 2.22, "above_valence_edge_in_r2scan_ev": 1.98}, {"charges": "0/−2", "above_valence_edge_in_hse06_ev": 4.86, "below_conduction_edge_in_hse06_ev": 0.3, "above_valence_edge_in_r2scan_ev": 3.89}], "vertical_levels": [{"from_charge": "+1", "to_charge": "+2", "above_valence_edge_in_hse06_ev": -0.33, "below_conduction_edge_in_hse06_ev": 5.49, "notes_on_hse06": ["Here it lies within the valence band."]}, {"from_charge": "+1", "to_charge": "0", "above_valence_edge_in_hse06_ev": 3.27, "below_conduction_edge_in_hse06_ev": 1.89}, {"from_charge": "0", "to_charge": "+1", "above_valence_edge_in_hse06_ev": 1.13, "below_conduction_edge_in_hse06_ev": 4.03}, {"from_charge": "−1", "to_charge": "0", "above_valence_edge_in_hse06_ev": 2.83, "below_conduction_edge_in_hse06_ev": 2.33}, {"from_charge": "−2", "to_charge": "−1", "above_valence_edge_in_hse06_ev": 2.38, "below_conduction_edge_in_hse06_ev": 2.78}], "u_by_charge_in_hse06_ev": {"+1": -1.62, "0": 2.78, "−1": -0.11}, "states_in_hse06": [{"charge": "+2", "unpaired_electrons": 0, "carriers": "on or beside the defect", "lowest_of_the_charges_tried_at_fermi_levels": "below 2.94 eV", "formation_energy_in_r2scan_ev": -1.47, "correction_included_in_hse06_ev": 1.11, "bonds_of_the_added_C": "O at 1.25, O at 1.27, Ge at 2.00 Å", "unpaired_electrons_tried_in_either_method": [0, 2], "starts": {"HSE06": 1, "r²SCAN": 29}, "largest_force_ev_per_angstrom": 0.032, "relaxed_positions_of_atoms_that_moved_over_0.15_angstrom": {"Ge2": [6.26, 8.95, 10.57], "Ge4": [0.28, 9.36, 10.98], "Ge6": [8.79, 8.12, 1.48], "Ge8": [5.49, 11.66, 9.32], "Ge12": [11.24, 9.17, 7.57], "Ge13": [0.18, 0.61, 3.03], "Ge15": [7.18, 8.93, 6.13], "Ge16": [1.13, 8.74, 3.55], "Ge19": [10.21, 5.95, 3.35], "Ge23": [3.47, 10.08, 10.66], "Ge24": [-0.24, 6.5, 10.37], "Ge25": [3.55, 7.6, 2.54], "Ge30": [9.12, 1.87, 5.42], "Ge31": [6.29, 7.93, 3.48], "Ge32": [9.49, 6.82, 6.18], "Ge33": [11.22, 10.03, 1.49], "Ge36": [8.9, 6.0, 8.95], "O37": [11.86, 1.92, 2.47], "O40": [2.79, 4.81, 10.89], "O41": [0.28, 10.37, 0.67], "O43": [-0.76, 9.67, 9.64], "O44": [9.8, 2.57, 6.87], "O45": [10.87, 11.64, 1.97], "O46": [1.71, 0.63, 2.17], "O47": [3.64, 6.37, 8.65], "O50": [5.14, 0.92, 10.01], "O51": [9.69, 0.23, 5.25], "O52": [1.8, 6.25, 6.49], "O53": [7.66, 7.35, 8.64], "O54": [7.73, 7.88, 0.1], "O57": [7.56, 2.16, 8.48], "O58": [10.02, 6.96, 1.95], "O63": [2.66, 1.7, 9.04], "O64": [5.09, 8.34, 2.28], "O65": [6.17, 12.05, 7.8], "O66": [4.97, 1.91, 7.28], "O68": [9.14, 5.49, 7.31], "O70": [8.07, 10.33, 6.49], "O71": [6.13, 6.18, 3.6], "O72": [9.72, 9.45, 0.88], "O73": [9.94, 8.06, 7.32], "O74": [4.81, 3.77, 9.26], "O75": [6.29, 8.82, 7.77], "O77": [2.03, 9.54, 4.81], "O78": [9.64, 2.71, 4.03], "O79": [0.01, 12.17, 4.77], "O80": [3.44, 1.6, 0.18], "O81": [10.86, 10.73, 6.92], "O82": [10.3, 6.61, 9.68], "O83": [3.58, 7.14, 4.24], "O84": [11.23, 4.65, 2.82], "O85": [0.15, 7.71, 11.56], "O86": [0.78, 6.81, 8.98], "O88": [7.85, 8.47, 2.9], "O90": [3.67, 11.27, 11.95], "O92": [4.56, 8.75, 10.95], "O93": [2.82, 8.66, 7.54], "O95": [7.36, 1.75, 5.62], "O97": [1.89, 9.53, 10.37], "O98": [3.97, 10.84, 9.16], "O99": [10.66, 6.65, 4.92], "O100": [-0.41, 9.46, 3.24], "O101": [7.72, 5.47, 1.32], "O103": [5.97, 8.95, 4.89], "O104": [6.5, 10.72, 10.4], "O105": [0.32, 8.97, 6.94], "O108": [3.1, 6.23, 1.59], "C109": [6.79, 8.23, 8.78]}}, {"charge": "+1", "unpaired_electrons": 1, "carriers": "on or beside the defect", "formation_energy_in_r2scan_ev": 1.17, "correction_included_in_hse06_ev": 0.37, "bonds_of_the_added_C": "O at 1.15, Ge at 2.10, Ge at 2.22 Å", "atoms_with_most_spin": [{"atom": "O53", "spin": 0.32, "from_the_added_atom_angstrom": 1.2, "bonds": "C at 1.15 Å"}, {"atom": "C109", "spin": 0.18}, {"atom": "Ge36", "spin": 0.13, "from_the_added_atom_angstrom": 2.2, "bonds": "O at 1.71, O at 1.74, O at 1.75, C at 2.22 Å"}, {"atom": "Ge2", "spin": 0.1, "from_the_added_atom_angstrom": 2.1, "bonds": "O at 1.73, O at 1.73, O at 1.74, C at 2.10 Å"}], "other_minima": [{"uncorrected_energy_over_this_in_hse06_ev": 0.16, "unpaired_electrons": 1}], "unpaired_electrons_tried_in_either_method": [1], "starts": {"HSE06": 2, "r²SCAN": 30}, "largest_force_ev_per_angstrom": 0.031, "relaxed_positions_of_atoms_that_moved_over_0.15_angstrom": {"Ge2": [6.65, 8.54, 10.15], "Ge6": [9.08, 7.97, 1.14], "Ge15": [7.1, 9.17, 5.81], "Ge31": [6.41, 8.02, 3.05], "Ge32": [9.43, 7.02, 6.15], "Ge36": [8.9, 6.05, 8.9], "O43": [-0.24, 9.68, 9.44], "O53": [6.28, 6.62, 7.85], "O54": [8.23, 7.57, -0.36], "O68": [9.13, 5.63, 7.23], "O70": [8.35, 10.28, 6.2], "O75": [5.86, 9.28, 7.04], "O78": [9.57, 2.96, 4.25], "O82": [10.3, 6.63, 9.7], "O88": [7.92, 8.48, 2.32], "O92": [5.03, 8.72, 10.74], "O97": [2.35, 9.44, 10.51], "O99": [10.63, 6.84, 4.91], "O103": [6.23, 9.21, 4.31], "O104": [7.08, 10.04, 9.39], "O106": [5.58, 5.86, 10.67], "C109": [6.96, 7.09, 8.66]}}, {"charge": "0", "unpaired_electrons": 0, "carriers": "on or beside the defect", "lowest_of_the_charges_tried_at_fermi_levels": "above 2.94 eV and below 4.86 eV", "formation_energy_in_r2scan_ev": 2.5, "bonds_of_the_added_C": "O at 1.18, Ge at 2.00, Ge at 2.03 Å", "unpaired_electrons_tried_in_either_method": [0, 2], "starts": {"HSE06": 1, "r²SCAN": 32}, "largest_force_ev_per_angstrom": 0.009, "relaxed_positions_of_atoms_that_moved_over_0.15_angstrom": {"Ge2": [6.59, 8.47, 10.08], "Ge6": [9.04, 7.98, 1.17], "Ge36": [8.79, 6.12, 8.93], "O43": [-0.26, 9.72, 9.43], "O53": [6.3, 6.58, 7.89], "O54": [8.15, 7.6, -0.28], "O68": [9.21, 5.59, 7.28], "O70": [8.32, 10.26, 6.22], "O82": [10.26, 6.66, 9.7], "O88": [7.95, 8.46, 2.43], "O89": [8.21, 4.81, 9.98], "O92": [4.99, 8.73, 10.76], "O97": [2.32, 9.48, 10.48], "O99": [10.62, 6.82, 4.92], "C109": [7.0, 7.07, 8.71]}}, {"charge": "−1", "unpaired_electrons": 1, "carriers": "on or beside the defect", "formation_energy_in_r2scan_ev": 6.44, "correction_included_in_hse06_ev": 0.24, "bonds_of_the_added_C": "O at 1.31, Ge at 1.93, Ge at 1.93 Å", "atoms_with_most_spin": [{"atom": "C109", "spin": 0.67}, {"atom": "O53", "spin": 0.17, "from_the_added_atom_angstrom": 1.3, "bonds": "C at 1.31, Ge at 1.87 Å"}], "unpaired_electrons_tried_in_either_method": [1, 3], "starts": {"HSE06": 1, "r²SCAN": 30}, "largest_force_ev_per_angstrom": 0.046, "relaxed_positions_of_atoms_that_moved_over_0.15_angstrom": {"Ge2": [6.63, 8.58, 10.08], "Ge8": [5.79, 10.74, 8.29], "Ge15": [6.93, 8.8, 6.26], "Ge31": [6.5, 7.94, 3.35], "Ge35": [9.03, 11.42, 7.07], "O44": [9.78, 2.47, 6.98], "O51": [9.22, 0.13, 5.47], "O53": [6.8, 7.34, 7.43], "O62": [9.35, 0.08, 8.39], "O64": [5.23, 8.21, 2.14], "O65": [6.4, 12.11, 7.4], "O70": [8.06, 10.0, 6.97], "O73": [10.16, 8.02, 7.41], "O75": [5.49, 9.51, 7.13], "O78": [9.59, 2.57, 4.13], "O81": [10.68, 10.87, 7.07], "O90": [4.05, 11.26, 11.91], "O92": [4.98, 8.73, 10.71], "O97": [2.35, 9.44, 10.58], "O98": [4.24, 11.03, 9.09], "O99": [10.75, 6.6, 4.98], "O102": [8.23, 7.8, 5.38], "O103": [6.08, 8.92, 4.71], "O104": [6.87, 10.28, 9.62], "O105": [0.15, 9.31, 6.47], "C109": [7.22, 7.4, 8.67]}}, {"charge": "−2", "unpaired_electrons": 0, "carriers": "on or beside the defect", "lowest_of_the_charges_tried_at_fermi_levels": "above 4.86 eV", "formation_energy_in_r2scan_ev": 10.28, "correction_included_in_hse06_ev": 0.81, "bonds_of_the_added_C": "O at 1.39, Ge at 2.04, Ge at 2.05, Ge at 2.13 Å", "unpaired_electrons_tried_in_either_method": [0, 2], "starts": {"HSE06": 1, "r²SCAN": 27}, "largest_force_ev_per_angstrom": 0.038, "relaxed_positions_of_atoms_that_moved_over_0.15_angstrom": {"Ge1": [4.66, 0.58, 0.42], "Ge3": [-0.72, 3.23, 10.38], "Ge4": [0.74, 9.31, 10.7], "Ge5": [4.12, 2.74, 9.3], "Ge7": [1.74, 0.33, 5.79], "Ge8": [5.78, 10.7, 8.36], "Ge9": [1.71, 3.19, 5.4], "Ge10": [2.25, 6.08, 4.59], "Ge11": [1.29, 2.31, 8.16], "Ge12": [11.39, 9.47, 7.33], "Ge13": [0.0, 0.77, 3.17], "Ge14": [2.19, 6.99, 7.86], "Ge15": [7.0, 8.58, 6.67], "Ge16": [1.37, 8.55, 3.39], "Ge17": [6.22, 1.49, 7.56], "Ge18": [6.28, 2.78, 1.57], "Ge19": [10.4, 5.91, 3.4], "Ge20": [3.79, 4.6, 0.61], "Ge21": [4.87, 5.59, 9.25], "Ge22": [1.94, 9.67, 6.28], "Ge23": [4.03, 10.17, 10.69], "Ge24": [-0.36, 6.54, 9.97], "Ge25": [3.83, 7.4, 2.22], "Ge26": [1.83, 2.17, 1.09], "Ge27": [7.18, 5.01, 11.25], "Ge29": [10.88, 2.88, 3.87], "Ge30": [8.65, 1.99, 5.92], "Ge31": [6.49, 7.86, 3.58], "Ge32": [9.68, 6.92, 6.19], "Ge34": [8.92, 1.72, 8.84], "Ge35": [8.94, 11.47, 7.2], "Ge36": [8.74, 6.33, 8.86], "O37": [10.8, 1.45, 2.88], "O38": [2.3, 3.83, 1.07], "O39": [1.91, 3.56, 7.09], "O40": [3.72, 4.41, 10.43], "O41": [0.36, 10.17, 0.37], "O42": [-0.26, 2.76, 8.78], "O43": [0.13, 9.81, 9.16], "O44": [9.4, 2.57, 7.38], "O45": [11.47, 11.65, 1.68], "O46": [1.29, 1.85, 2.71], "O48": [2.46, 8.5, 2.03], "O49": [0.45, 2.03, 0.06], "O50": [4.82, 1.83, 10.64], "O51": [9.08, 0.31, 5.7], "O52": [2.31, 6.22, 6.31], "O53": [6.07, 6.45, 8.15], "O54": [8.22, 7.79, -0.15], "O55": [2.61, 1.71, 5.15], "O56": [-0.37, 4.92, 10.63], "O57": [7.2, 1.94, 8.97], "O59": [7.17, 3.31, 2.99], "O60": [6.89, 3.34, 11.66], "O61": [4.99, 3.94, 1.68], "O62": [9.22, 0.01, 8.58], "O63": [2.42, 2.29, 9.47], "O64": [5.28, 8.33, 2.36], "O65": [6.23, 12.1, 7.44], "O66": [4.54, 1.64, 7.91], "O68": [9.37, 5.63, 7.34], "O69": [2.5, 11.32, 6.27], "O70": [8.02, 10.05, 6.96], "O71": [6.26, 6.1, 3.55], "O72": [9.9, 9.48, 1.07], "O73": [10.35, 8.12, 7.29], "O74": [5.03, 4.03, 8.46], "O75": [5.46, 9.34, 7.36], "O76": [5.73, 1.14, 1.72], "O77": [2.38, 9.05, 4.72], "O78": [9.35, 2.95, 4.67], "O79": [0.15, 12.22, 4.78], "O80": [2.99, 0.9, 0.81], "O81": [10.62, 11.0, 7.17], "O82": [10.25, 6.85, 9.65], "O83": [3.67, 6.61, 3.77], "O84": [11.19, 4.38, 3.03], "O85": [0.48, 7.62, 11.06], "O86": [0.58, 6.6, 8.46], "O87": [2.19, 4.38, 4.27], "O88": [7.99, 8.32, 2.78], "O89": [8.32, 4.98, 9.95], "O90": [4.18, 11.36, 11.99], "O91": [9.82, 2.41, 10.16], "O92": [5.08, 8.78, 10.84], "O93": [2.47, 8.7, 7.6], "O94": [0.9, 6.9, 3.81], "O95": [6.92, 2.22, 6.11], "O96": [-0.01, 2.89, 5.34], "O97": [2.44, 9.54, 10.71], "O98": [4.3, 11.08, 9.23], "O99": [10.88, 6.62, 4.94], "O100": [-0.02, 9.51, 3.14], "O101": [8.0, 5.52, 1.33], "O102": [8.19, 7.59, 5.66], "O103": [6.09, 8.64, 5.06], "O104": [6.95, 10.26, 9.63], "O105": [0.21, 9.7, 6.31], "O106": [5.78, 5.94, 10.75], "O107": [1.08, 0.8, 7.33], "O108": [3.67, 6.3, 0.89], "C109": [7.04, 7.4, 8.45]}}]}